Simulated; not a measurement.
{"formula": "Fe3Ir", "space_group": "Fm-3m", "property": "surface energy and work function", "of": {"face": "(1 1 1)", "termination": "half a plane of Fe, with Fe at 0.85 Å and Ir at 1.70 Å beneath it as cut"}, "method": {"name": "r²SCAN on a slab", "program": "dft", "known_error": "In our r²SCAN tests on four faces of Fe and Ni, work functions were 0.25 to 1.0 eV too low, and Fe's mean surface energy matched measurement; other magnets' are untested."}, "notes": ["The slab was started in the crystal's magnetic order, and no other was tried at the face.", "The surface stress is rough: in our test on one face of a metal, it went from 0.8 to 1.9 N/m with the mesh and the thickness.", "The moments are sizes, for each element's outermost atoms, however deep those lie. Each is within a sphere whose radius is about 0.4 of its atom's shortest bond, so a change in that bond at the face changes the value by that alone.", "The cut leaves half of one plane on each side, and a face that ends in a whole plane can have very different values.", "The cut breaks 46.7 Fe–Fe (2.55 to 2.94 Å) and 33.4 Fe–Ir (2.55 to 2.94 Å) bonds per nm², for the two new faces together.", "The slab is bare and stoichiometric. A learned potential (PET-OMat) chose its cut and starting positions, from which r²SCAN relaxed it. A reconstruction may have been missed, and no other thickness was tried.", "The values leave out spin–orbit coupling.", "The remaining notes are on the crystal's structure and ground state.", "r²SCAN puts the magnetic metals Cr, Fe and Co too low in energy beside many of their compounds, so one that has been made can seem unstable, most of all where that element is among its competing phases.", "The magnetic orders were compared without spin–orbit coupling, which is strong on Ir, and can change which is lowest.", "r²SCAN can give a metal moments that are too large, or that the real one lacks, and can choose the wrong order."], "caution": "Some of these results are doubtful; see the notes after them.", "values": {"surface_energy_J_per_m2": 2.55, "work_function_eV": 3.99, "tensile_surface_stress_averaged_over_directions_N_per_m": 0.6, "outer_atoms_move_out_from_slab_middle_A": {"Fe": -0.29}, "moment_within_spheres_of_topmost_atoms_μB": {"Fe": 3.06, "Ir": 0.84}, "their_moment_within_spheres_in_the_crystal_μB": {"Fe": 2.89, "Ir": 0.9}}, "structure": {"cell": {"a": 5.882}, "sites": [["Fe", "4a", 0, 0, 0], ["Fe", "8c", 0.25, 0.25, 0.25], ["Ir", "4b", 0.5, 0.5, 0.5]], "relaxed_in": "r²SCAN", "starting_structure": "a calculated one from the Alexandria database", "slab": {"atoms": 24, "thickness_A": 10.2, "surface_cell": {"a": 4.16, "b": 7.2, "gamma": 90.0}}}, "ground_state": {"method": "r²SCAN", "program": "dft", "energy_above_hull_meV_per_atom": 7, "magnetic_order": "ferromagnetic"}, "notes_on_the_results": {"notes": ["Those differ slightly, which adds to the error of any difference between the runs, and can by itself fail a check.", "Another cut of this face gives 2.59 J/m², as the mean of its two sides.", "The remaining notes are on the crystal's structure and ground state.", "The crystal lies 7 meV per atom above another structure of this formula, one built by analogy with a form of Fe₃Co, in space group P4/mmm."]}, "run_times": {"this_property": ["The learned potential PET-OMat, first guess at the structure, which DFT may not use (4 atoms): 8 s on 4 vCPUs (AMD EPYC).", "The learned potential PET-OMat, screening and relaxations of candidate slabs, 3 runs (at most 96 atoms): from 28 s (1 face) to 41 s (7 faces) on 16 vCPUs, summing to 1.8 min.", "r²SCAN relaxation in a fixed cell, 4 runs (spin-polarised, cell with vacuum): from 17 s (12 atoms, 81 k-points, 4 steps) to 2.3 min (32 atoms, 45 k-points, 6 steps) on 16 vCPUs (AMD EPYC), summing to 3.9 min.", "r²SCAN single point, 6 runs (spin-polarised): from 18 s (12 atoms, 169 k-points, cell with vacuum) to 1.8 min (32 atoms, 91 k-points, cell with vacuum) on 16 vCPUs (AMD EPYC), summing to 5.8 min.", "r²SCAN single point, 3 runs (4 atoms, spin-polarised): from 58 s (3,887 k-points) to 2.0 min (4,160 k-points) on 4 vCPUs (AMD EPYC), summing to 4.0 min.", "r²SCAN relaxation in a fixed cell (16 atoms, 81 k-points, spin-polarised, cell with vacuum, 6 steps): 8.0 min on 16 vCPUs (AMD EPYC).", "r²SCAN single point (16 atoms, 169 k-points, spin-polarised, cell with vacuum): 2.1 min on 16 vCPUs (AMD EPYC).", "Together these used 6.0 vCPU-hours.", "These runs were for 5 cuts of its faces together."]}}